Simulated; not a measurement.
{"material": "amorphous SiO₂/largely crystalline HfO₂ with an oxide layer of 75% Al and 25% Lu", "family": "dipole layers between amorphous silica and largely crystalline hafnia", "design": {"dopant": "Al", "codopant": "Lu", "share": 25}, "added_cations_1e14_per_cm2": {"Al": 5.44, "Lu": 1.81}, "method": "Learned potentials made this structure. NEP89 quenched the two films, and PET-MAD relaxed them, and then, with every mass set to 25 u, melted the middle of the stack at 5000 K, held it at 3200 K for 4.5 ps, cooled it to 1400 K in 9 ps and then to 100 K, and relaxed it. r²SCAN at 500 eV (PAW, Γ point, dipole correction) then relaxed it for up to 12 steps, towards 0.12 eV/Å. Atoms tagged 0 stayed where the potentials put them, and those tagged 2 moved as one body. The undoped stacks' and crystalline oxides' values were calculated beforehand in the DFT code, with the same PAW files. A threshold shift is the vacuum step of a blank, which is the same stack with a layer of HfO₂, less this stack's.", "check_against_measurements": "This method missed its check: for six elements, differences between mean shifts were 0.32 V off, where 0.25 was allowed and predicting no change gives 0.44. That supports a large change's direction, and not its size. The other quantities are unchecked. Measured with Al alone, in other stacks: +40 mV for each 10¹⁴/cm² (Suarez-Segovia et al., IEEE Electron Device Letters), and +0.12 V for 0.56 nm of its oxide (Zheng et al., IEEE Transactions on Electron Devices, 2022). No measured shift was compared for Lu.", "limits": "There is no silicon channel, gate metal or fixed charge, and the layer was put at the interface by hand. The potentials have no explicit long-range electrostatics. PET-MAD's energies favour large dipoles more than r²SCAN's do, so it probably exaggerates differences between layers. The slab's free faces can set its gap. The melt's height is fixed by an assumed volume for each oxide, which the added thickness mostly repeats.", "note": "This is one small glass. Its step scatters from glass to glass by 0.6 to 1.2 V, depending on the layer, so only the mean of many is a prediction. A state's shares are as the DFT code divides it among the atoms, and another division would give other shares.", "zero_of_the_shifts": "The blank only adds HfO₂ to HfO₂, which should shift nothing, yet its vacuum step lies 0.26 ± 0.05 V from that of the stack with no layer, for an unknown cause. So the zero of these shifts is unsure by about that much, and those from the blank were mostly more negative than the measured ones. This layer's mean shift is negative from the blank and positive from the stack with no layer, so the calculation doesn't show which way it moves a threshold.", "threshold_shift_of_all_cells_V": {"mean": -0.041, "standard_error": 0.077, "cells": 127, "mean_from_the_stack_with_no_layer": 0.223}, "r2SCAN": {"vacuum_step_hafnia_less_silica_eV": -1.091, "slab_gap_eV": 3.911, "highest_filled_state_shares": {"Si": 0.0, "O": 0.95, "Hf": 0.05, "Al": 0.0, "Lu": 0.0}, "lowest_empty_state_shares": {"Si": 0.01, "O": 0.43, "Hf": 0.52, "Al": 0.02, "Lu": 0.02}, "threshold_shift_V": -0.931, "largest_force_left_eV_per_angstrom": 0.1, "dopants": {"Al": {"effective_coordination_number": 4.01, "oxygen_bond_angstrom": 1.783, "share_of_its_oxygens_on_Si": 0.45, "share_of_its_oxygens_on_Hf": 0.64}, "Lu": {"effective_coordination_number": 4.94, "oxygen_bond_angstrom": 2.192, "share_of_its_oxygens_on_Si": 0.09, "share_of_its_oxygens_on_Hf": 0.73}}, "Si_O_Si_bridges": 42, "oxygens_on_one_Si": 12, "O_O_bonds": 0}, "structure_from_the_learned_potentials": {"cell_angstrom": [10.5, 10.5, 29.0], "elements": "Si O Si O Si O Si Si O O O Si O Si O O O Si O O O O Si O Si O O O O Si O O O O O O Si Si Si Si Si O O O O O Si O O O O O O O O O Si O O O Si Si O O O Si O Si O O Si Si O O Hf Hf O O Hf O Hf O O O O Hf Hf O Hf O Hf O O Hf O O O O O Hf O Hf O O O O Hf O O O O Hf O O Hf O O Hf Hf O O Hf O Hf Hf O Hf O O O Hf O O O Hf O O O O O O Hf Hf O Al O Lu O Lu O O O O O O Al Al O Al O O O Al Al", "tags": "01010000111111011111110110011001001011101000011110000010000101001101001012122112212112211222111221112121111122121111221112221212122122122212122211111111111111111111", "positions_angstrom": [[3.743, 9.258, 7.508], [4.758, 3.516, 13.851], [0.996, 9.025, 6.666], [2.668, 1.649, 10.105], [5.669, 6.847, 7.674], [3.729, 0.395, 7.722], [1.188, 6.043, 6.347], [9.689, 3.949, 6.116], [6.95, 2.967, 12.531], [1.506, 9.66, 10.623], [6.791, 3.241, 17.701], [8.636, 0.416, 9.315], [1.678, 6.948, 10.313], [8.054, 3.889, 13.215], [6.398, 7.084, 9.099], [1.43, 4.987, 12.339], [7.792, 4.135, 14.82], [1.48, 2.438, 15.863], [0.321, 4.636, 10.125], [8.926, 0.921, 10.846], [0.647, 2.958, 14.642], [9.469, 3.055, 12.737], [3.985, 4.706, 6.468], [4.652, 2.773, 11.366], [9.748, 1.383, 12.185], [5.349, 4.508, 5.543], [6.988, 3.467, 7.376], [9.501, 0.396, 13.39], [3.14, 0.236, 12.288], [10.188, 5.199, 8.781], [9.614, 4.097, 7.743], [5.048, 8.919, 13.052], [8.946, 6.193, 9.066], [3.477, 3.138, 6.707], [9.165, 4.503, 16.802], [4.702, 2.614, 8.789], [1.677, 5.297, 10.766], [4.438, 3.305, 15.425], [3.708, 2.911, 10.078], [4.295, 1.884, 7.404], [5.41, 2.556, 12.739], [2.595, 9.152, 6.359], [4.532, 5.652, 7.719], [8.241, 4.316, 5.41], [0.747, 9.041, 8.277], [2.933, 4.372, 10.178], [8.388, 6.913, 12.61], [8.386, 9.185, 9.24], [7.431, 7.145, 13.992], [8.18, 1.117, 6.372], [0.695, 7.567, 6.0], [9.844, 1.242, 8.382], [0.072, 10.287, 6.178], [0.232, 5.026, 5.53], [0.819, 1.456, 11.821], [2.716, 5.594, 5.943], [6.854, 4.629, 6.225], [5.634, 1.477, 6.592], [7.288, 1.22, 8.783], [8.292, 5.285, 12.442], [9.772, 1.103, 6.73], [4.297, 10.305, 13.315], [5.046, 8.304, 7.171], [3.22, 8.6, 8.901], [7.846, 7.509, 11.207], [7.95, 7.52, 9.58], [6.85, 6.189, 6.735], [1.734, 8.457, 9.542], [0.929, 5.877, 7.958], [10.278, 2.436, 5.932], [2.034, 0.598, 11.173], [7.044, 1.832, 7.287], [6.326, 10.446, 17.279], [3.103, 3.098, 21.577], [5.435, 1.542, 18.173], [1.854, 6.59, 23.163], [5.958, 4.844, 23.587], [4.283, 8.76, 19.725], [2.979, 10.227, 19.533], [0.708, 4.84, 23.59], [1.855, 3.092, 23.163], [4.314, 1.352, 19.912], [8.352, 3.091, 21.578], [7.014, 1.307, 19.506], [1.575, 4.614, 19.504], [9.766, 8.34, 22.059], [7.104, 3.092, 23.164], [1.43, 6.373, 17.282], [2.934, 3.271, 19.559], [0.71, 8.34, 23.584], [4.517, 8.344, 22.059], [5.632, 10.094, 21.774], [4.411, 4.669, 19.95], [5.339, 4.965, 18.167], [4.178, 3.181, 17.962], [0.71, 1.342, 23.586], [8.352, 6.595, 21.577], [9.586, 1.115, 19.952], [2.233, 8.628, 16.516], [8.495, 6.119, 15.915], [3.151, 4.845, 23.535], [8.152, 6.649, 19.411], [0.38, 6.588, 21.774], [6.962, 4.976, 19.531], [9.166, 2.403, 17.906], [1.218, 9.673, 18.703], [8.236, 10.008, 19.425], [9.985, 7.992, 15.593], [0.382, 3.092, 21.773], [3.101, 10.091, 21.576], [7.027, 9.648, 14.886], [9.767, 4.84, 22.06], [3.011, 2.58, 15.516], [9.463, 4.8, 19.741], [0.239, 1.131, 18.29], [9.842, 7.553, 12.877], [8.402, 1.346, 23.535], [1.853, 10.09, 23.16], [0.446, 8.223, 17.505], [1.777, 1.548, 19.465], [3.778, 0.132, 17.646], [9.767, 1.343, 22.06], [5.959, 1.342, 23.589], [7.103, 6.593, 23.162], [8.04, 3.141, 19.455], [3.152, 8.342, 23.534], [3.252, 6.747, 16.042], [3.151, 1.344, 23.528], [9.469, 8.354, 19.914], [8.398, 4.843, 23.532], [4.517, 4.843, 22.06], [1.104, 3.088, 17.312], [8.402, 8.343, 23.535], [8.351, 10.094, 21.578], [0.291, 4.906, 18.096], [5.631, 3.093, 21.775], [3.102, 6.593, 21.577], [5.96, 8.345, 23.586], [9.438, 9.982, 17.614], [0.378, 10.091, 21.774], [4.428, 4.822, 16.037], [4.519, 1.342, 22.058], [7.105, 10.092, 23.164], [5.631, 6.594, 21.772], [6.036, 8.283, 14.338], [5.413, 2.069, 15.942], [5.35, 8.455, 17.868], [2.077, 6.866, 14.472], [9.073, 10.11, 15.203], [10.127, 5.491, 14.492], [3.757, 10.378, 14.826], [6.983, 6.327, 17.227], [8.033, 1.471, 15.632], [4.25, 6.611, 17.906], [5.444, 1.017, 13.275], [6.444, 0.661, 15.599], [0.359, 4.205, 13.477], [1.249, 0.807, 16.236], [8.166, 3.045, 16.432], [9.496, 6.729, 17.834], [4.936, 7.819, 15.649], [7.035, 8.355, 19.181], [0.384, 7.069, 14.209], [2.79, 10.268, 16.219]]}, "structure_after_r2SCAN": {"cell_angstrom": [10.5, 10.5, 29.0], "elements": "Si O Si O Si O Si Si O O O Si O Si O O O Si O O O O Si O Si O O O O Si O O O O O O Si Si Si Si Si O O O O O Si O O O O O O O O O Si O O O Si Si O O O Si O Si O O Si Si O O Hf Hf O O Hf O Hf O O O O Hf Hf O Hf O Hf O O Hf O O O O O Hf O Hf O O O O Hf O O O O Hf O O Hf O O Hf Hf O O Hf O Hf Hf O Hf O O O Hf O O O Hf O O O O O O Hf Hf O Al O Lu O Lu O O O O O O Al Al O Al O O O Al Al", "tags": "01010000111111011111110110011001001011101000011110000010000101001101001012122112212112211222111221112121111122121111221112221212122122122212122211111111111111111111", "positions_angstrom": [[3.743, 9.258, 7.508], [5.135, 3.556, 13.721], [0.996, 9.025, 6.666], [2.671, 1.668, 9.996], [5.669, 6.847, 7.674], [3.729, 0.395, 7.722], [1.188, 6.043, 6.347], [9.689, 3.949, 6.116], [7.109, 3.009, 12.195], [1.513, 9.671, 10.596], [7.076, 3.2, 17.463], [8.644, 0.404, 9.29], [1.689, 6.956, 10.279], [8.198, 3.867, 12.994], [6.398, 7.084, 9.099], [1.565, 4.959, 12.263], [7.996, 4.075, 14.603], [1.75, 2.399, 15.635], [0.332, 4.644, 10.12], [9.008, 0.885, 10.804], [0.777, 2.878, 14.496], [9.605, 3.004, 12.598], [3.985, 4.706, 6.468], [4.608, 2.841, 11.332], [9.891, 1.346, 12.097], [5.349, 4.508, 5.543], [6.988, 3.467, 7.376], [9.711, 0.312, 13.266], [3.342, 0.189, 12.067], [10.188, 5.199, 8.781], [9.614, 4.097, 7.743], [5.289, 8.909, 12.806], [8.946, 6.193, 9.066], [3.477, 3.138, 6.707], [9.391, 4.476, 16.602], [4.702, 2.614, 8.789], [1.718, 5.309, 10.695], [4.711, 3.293, 15.258], [3.691, 2.94, 10.029], [4.295, 1.884, 7.404], [5.594, 2.58, 12.54], [2.595, 9.152, 6.359], [4.532, 5.652, 7.719], [8.241, 4.316, 5.41], [0.747, 9.041, 8.277], [2.941, 4.402, 10.043], [8.59, 6.887, 12.476], [8.383, 9.189, 9.175], [7.665, 7.108, 13.866], [8.18, 1.117, 6.372], [0.695, 7.567, 6.0], [9.844, 1.242, 8.382], [0.072, 10.287, 6.178], [0.232, 5.026, 5.53], [0.966, 1.462, 11.784], [2.716, 5.594, 5.943], [6.854, 4.629, 6.225], [5.634, 1.477, 6.592], [7.288, 1.22, 8.783], [8.501, 5.269, 12.258], [9.772, 1.103, 6.73], [4.531, 10.293, 13.075], [5.046, 8.304, 7.171], [3.22, 8.6, 8.901], [7.922, 7.547, 11.164], [7.962, 7.531, 9.543], [6.85, 6.189, 6.735], [1.735, 8.46, 9.533], [0.929, 5.877, 7.958], [10.278, 2.436, 5.932], [2.134, 0.59, 11.085], [7.044, 1.832, 7.287], [6.653, 10.41, 17.062], [3.442, 3.066, 21.319], [5.749, 1.51, 17.947], [2.193, 6.558, 22.905], [6.297, 4.812, 23.329], [4.616, 8.728, 19.48], [3.305, 10.189, 19.287], [1.047, 4.808, 23.331], [2.194, 3.06, 22.905], [4.636, 1.32, 19.663], [8.692, 3.059, 21.319], [7.339, 1.287, 19.276], [1.882, 4.58, 19.256], [10.105, 8.308, 21.801], [7.444, 3.06, 22.906], [1.71, 6.326, 17.063], [3.237, 3.235, 19.305], [1.049, 8.308, 23.325], [4.856, 8.312, 21.801], [5.971, 10.062, 21.515], [4.726, 4.62, 19.694], [5.624, 4.954, 17.922], [4.458, 3.137, 17.688], [1.049, 1.31, 23.328], [8.691, 6.563, 21.318], [9.921, 1.072, 19.707], [2.483, 8.585, 16.292], [8.755, 6.116, 15.732], [3.49, 4.813, 23.277], [8.45, 6.626, 19.187], [0.719, 6.556, 21.515], [7.279, 4.946, 19.279], [9.476, 2.356, 17.658], [1.54, 9.649, 18.469], [8.546, 9.993, 19.189], [10.246, 7.945, 15.396], [0.722, 3.06, 21.515], [3.44, 10.059, 21.317], [7.239, 9.625, 14.652], [10.106, 4.808, 21.802], [3.234, 2.671, 15.178], [9.78, 4.763, 19.51], [0.568, 1.093, 18.06], [10.064, 7.488, 12.686], [8.741, 1.314, 23.277], [2.192, 10.058, 22.902], [0.722, 8.18, 17.327], [2.105, 1.51, 19.228], [4.099, 0.068, 17.403], [10.106, 1.311, 21.801], [6.298, 1.31, 23.33], [7.442, 6.561, 22.904], [8.354, 3.127, 19.201], [3.491, 8.31, 23.276], [3.498, 6.714, 15.837], [3.49, 1.312, 23.27], [9.825, 8.325, 19.637], [8.738, 4.811, 23.274], [4.856, 4.811, 21.802], [1.41, 3.053, 17.089], [8.741, 8.311, 23.277], [8.69, 10.062, 21.32], [0.582, 4.854, 17.864], [5.97, 3.061, 21.516], [3.441, 6.561, 21.318], [6.299, 8.313, 23.328], [9.751, 9.95, 17.373], [0.717, 10.059, 21.515], [4.715, 4.817, 15.854], [4.858, 1.31, 21.799], [7.444, 10.06, 22.906], [5.97, 6.562, 21.514], [6.253, 8.264, 14.111], [5.632, 2.001, 15.738], [5.685, 8.389, 17.635], [2.324, 6.817, 14.268], [9.293, 10.022, 15.068], [10.329, 5.465, 14.346], [4.005, 10.368, 14.588], [7.231, 6.377, 17.04], [8.276, 1.436, 15.408], [4.518, 6.59, 17.698], [5.65, 1.025, 13.013], [6.698, 0.633, 15.382], [0.491, 4.137, 13.357], [1.588, 0.779, 16.021], [8.444, 3.005, 16.195], [9.775, 6.684, 17.607], [5.166, 7.81, 15.422], [7.363, 8.344, 18.976], [0.631, 7.008, 14.005], [3.082, 10.202, 16.004]]}, "run_times": ["melt and quench of 2 cells with the learned potential PET-MAD, 64 runs (164 atoms): 2,126 to 6,002 s each on 4 vCPUs (AMD EPYC, Intel Xeon).", "r²SCAN relaxation, 128 runs (164 atoms): 113 to 1,000 s each on 16 vCPUs (AMD EPYC, Intel Xeon).", "HSE06 single point, 4 runs (164 atoms): 379 to 558 s each on 16 vCPUs (AMD EPYC)."]}